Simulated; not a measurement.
{"property": "adsorption energy", "adsorbate": "HfCp2Me2", "adsorbate_name": "bis(cyclopentadienyl)dimethylhafnium", "adsorbate_formula": "C12H16Hf", "surface": "bare TiN(100)", "series": ["Adsorption of compounds of Hf on bare TiN(100), changing the ligands", "Adsorption of HfCp2Me2 on the metals, nitrides and oxides that meet in selective deposition, changing the surface"], "definition": "The energy of the slab with one adsorbate, less those of the relaxed clean slab and the free adsorbate, so that a negative one means binding. It has no zero-point, thermal or spin–orbit term.", "method": "Plane-wave PAW DFT, with a dipole correction and Gaussian smearing of 0.2 eV, extrapolated to none. r²SCAN+rVV10 relaxed the slabs at a cutoff of 570 eV with a shifted 2×2 mesh, and their energies are single points with a Γ-centred 3×3 mesh. rev-vdW-DF2 and vdW-DF2 each relaxed the lowest structure and its references again, with no search of its own (so a looser form may be lower in it) and with the slab scaled to its own lattice, at 510 eV (570 for vdW-DF2). The free adsorbate is in a box, at Γ with 0.01 eV of smearing, relaxed from a conformer that the learned potential OrbMol chose. The DFT code's cutoffs are the middle of a smooth edge, and its single points have its search for lower electronic states. The slab's runs have no spin.", "slab": "The slab was cut from the bulk crystal, with 4 atomic layers. The lowest 2 are held at the bulk's places. Its cell has 52 Ti and 52 N, and one adsorbate on one side, which is 0.86 per nm².", "search": "The learned potential PET-MAD with D3 and another learned potential proposed poses from 240 starts and 48 further moves. DFT took a few steps in 14 trials, and went on to relax 4. The search was for the whole molecule, and didn't look for its reactions, whose products may lie much lower. A further search with PET-MAD, from 80 more starts, let the molecule's ligands slip on its metal, and DFT's trials include its best whole poses. Starts were put in contact, so a barrier may lie between the gas and a structure here.", "known_errors": "Against 5 measured energies of small molecules on RuO₂, IrO₂ and TiN, r²SCAN+rVV10 failed our check. It missed them by 0.47 eV on average (41% of their mean), mostly binding too strongly. The other methods' errors in the energies were 31% in rev-vdW-DF2, 17% in vdW-DF2 and 36% in RPBE. None of those adsorbates had Hf. Against the RPA on its own structures, on Cu, Ru, Mo and TiN, r²SCAN+rVV10 bound molecules more strongly by 0.42 eV on average (44%, in 38 cases), and atoms and radicals by 0.45 eV (12%, in 17). rev-vdW-DF2 did so by 21% and 13%. In 70 random cases, two searches that were at least as thorough as this one differed by over 0.05 eV in five (by up to 1.2 eV, or about 50%), and in a sixth only one of them found a minimum with the molecule whole. So a lower structure is missed in a few per cent or more. In 25 cases, 1.3 to 2 times the area moved the energy by 0.02 eV on average (1%), and 0.19 at most. On ten metallic faces two more held layers moved CO's and O's energies by 0.06 eV on average (2%), and by 0.13 at most. ", "doubts": ["Some of these results are doubtful; see the notes after them."], "adsorption_energy_eV": {"r²SCAN+rVV10": -1.0, "rev-vdW-DF2": -0.81, "vdW-DF2": -0.67}, "agreement": "The 3 functionals agree on the sign. They span 0.33 eV, or 33% of r²SCAN+rVV10's value.", "log10_of_the_desorption_rate_per_s": {"about": "Only an estimate, which takes the binding energy for the barrier. Its prefactor of 1e16 per second is assumed, and could be off by two or three powers of ten. Each 0.1 eV of error in the energy is about another, and r²SCAN+rVV10 mostly binds too strongly, so the true rate is probably higher, and may lie outside the range. A reaction may come first.", "150 °C": {"r²SCAN+rVV10": 4, "range_over_the_functionals": [4, 8]}, "300 °C": {"r²SCAN+rVV10": 7, "range_over_the_functionals": [7, 10]}}, "in_r²SCAN+rVV10": {"geometry": {"about": "A bond here is a distance within 0.4 Å of the sum of two covalent radii, or 0.3 Å with H, and a partial one within about 0.7 Å.", "binding": "Its H is near enough to the surface's Ti for a long or partial bond.", "bonds_to_the_surface": {"adsorbate H (which had bonds to 1 C) to surface Ti (which had 5 N among its neighbours)": {"ang": [2.41], "bond_index_ICOBI": [0.02]}}, "height_of_its_lowest_C_over_the_outermost_N_and_Ti_ang": 2.82, "its_most_changed_bonds_free_and_adsorbed_ang": {"Hf–C": [[2.534, 2.548], [2.496, 2.482], [2.496, 2.483], [2.493, 2.481]]}, "largest_move_in_the_slab_but_for_H_ang": {"Ti": 0.04}, "shortest_distance_to_its_periodic_images_ang": 5.06}, "parts_of_the_energy_eV": {"straining_the_slab": 0.04, "straining_the_adsorbate": 0.05, "between_its_periodic_images_without_the_slab": -0.01, "joining_the_two_in_those_shapes": -1.08}, "rVV10's_term_within_the_whole_eV": -0.65, "bader_charges_e": {"net_on_the_adsorbate's_atoms": -0.06, "at_its_closest_bonds_before_and_after": {"adsorbate H (which had bonds to 1 C)": [-0.03, -0.03], "surface Ti (which had 5 N among its neighbours)": [1.84, 1.85]}}, "dipole_of_the_free_adsorbate_debye": 1.79, "work_function_clean_and_covered_eV": [2.78, 2.01], "d_band_centre_of_the_clean_site_from_the_fermi_level_eV": {"Ti": 0.83}, "other_relaxed_structures": [{"binding": "Its H is near enough to the surface's Ti for a long or partial bond.", "closest_bonds": ["adsorbate H (which had bonds to 1 C) to surface Ti (which had 5 N among its neighbours), 2.39 Å"], "energy_from_the_same_zero_eV": -0.97}, {"binding": "1 of its H is bonded to 1 Ti of the surface.", "closest_bonds": ["adsorbate H (which had bonds to 1 C) to surface Ti (which had 5 N among its neighbours), 2.20 Å"], "energy_from_the_same_zero_eV": -0.9}], "structure": {"about": "In Å, from the slab's nearest atom, with z along the outward normal.", "cell_ang": [[10.77, 0.0, 0.0], [0.0, 10.77, 0.0], [0.0, 0.0, 27.0]], "adsorbate": ["Hf -2.05 -0.54 4.26", "C -3.59 1.36 4.90", "C -3.08 0.79 6.09", "C -1.69 1.05 6.13", "C -1.35 1.78 4.97", "C -2.52 1.96 4.20", "H -4.62 1.31 4.56", "H -3.66 0.27 6.84", "H -1.01 0.77 6.93", "H -0.36 2.12 4.70", "H -2.58 2.45 3.24", "C -0.97 -2.11 5.85", "C -2.36 -2.38 5.90", "C -2.73 -2.94 4.66", "C -1.58 -3.01 3.84", "C -0.49 -2.50 4.59", "H -0.38 -1.69 6.65", "H -3.02 -2.21 6.74", "H -3.73 -3.24 4.37", "H -1.54 -3.38 2.83", "H 0.53 -2.42 4.23", "C -0.34 -0.08 2.86", "H -0.58 0.82 2.29", "H -0.20 -0.95 2.20", "H 0.62 0.10 3.36", "C -3.80 -0.79 2.86", "H -4.76 -0.99 3.35", "H -3.60 -1.65 2.21", "H -3.92 0.13 2.28"], "nearest_atoms_of_the_slab": ["Ti 0.00 0.00 0.00", "Ti -4.14 -0.83 0.00", "N -3.72 -2.91 0.11", "N 0.42 -2.08 0.11", "N -0.42 2.08 0.11", "N -4.56 1.25 0.11", "N -2.07 -0.42 0.08", "N -1.24 -4.56 0.12", "Ti -1.66 -2.49 -0.05", "Ti -2.49 1.66 -0.05", "N 2.08 0.41 0.11", "N -6.22 -1.25 0.11", "N -2.90 3.73 0.12", "Ti -5.80 -3.32 -0.04", "Ti 2.49 -1.66 -0.04", "Ti -6.63 0.83 -0.04", "Ti 1.66 2.48 -0.04", "Ti -3.31 -4.97 -0.04", "Ti 0.83 -4.15 -0.04"]}}, "as_the_other_functionals_relaxed_it": {"rev-vdW-DF2": {"lattice_longer_by_percent": 0.1, "distance_from_its_H_to_Ti_ang": 2.46}, "vdW-DF2": {"lattice_longer_by_percent": 2.5, "distance_from_its_H_to_Ti_ang": 2.6}}, "orbital_levels_from_the_vacuum_eV": {"about": "An empty level within 1.2 eV of the vacuum is left out.", "r²SCAN+rVV10": {"free_adsorbate": {"highest_filled": -5.95, "lowest_empty": -1.53}}}, "notes_on_the_results": {"doubts": ["In r²SCAN+rVV10, the DFT code gave the warning density_in_vacuum for the slab with the adsorbate.", "In rev-vdW-DF2, the DFT code gave the warning density_in_vacuum for the slab with the adsorbate."]}, "runs_below": "They are those on the slab with its adsorbate, and any that ran out of memory. The references' had like inputs, and are left out with their warnings. The first steps were stopped after six on purpose, which the DFT code can call a failure.", "run_times": ["relaxations with a learned potential, and not DFT (133 atoms): 51 s on one shared H100.", "search for poses with the learned potential PET-MAD-S 1.6.0 and D3, 2 runs (133 atoms): 1,544 to 2,514 s each on 16 vCPUs (AMD EPYC).", "r²SCAN+rVV10 first steps from several poses in the DFT code, 4 runs (133 atoms): 675 to 1,854 s each on 8 vCPUs (AMD EPYC, Intel Xeon).", "r²SCAN+rVV10 relaxation, 4 runs (133 atoms): 114 to 724 s each on 8 vCPUs (AMD EPYC).", "r²SCAN+rVV10 single point, 4 runs (133 atoms): 324 to 917 s each on 16 vCPUs (AMD EPYC, Intel Xeon).", "run in the DFT code that needed more memory: 362 s on 8 vCPUs (AMD EPYC).", "rev-vdW-DF2 relaxation (133 atoms): 462 s on 8 vCPUs (AMD EPYC).", "rev-vdW-DF2 single point (133 atoms): 107 s on 16 vCPUs (AMD EPYC).", "vdW-DF2 relaxation (133 atoms): 1,179 s on 8 vCPUs (AMD EPYC).", "vdW-DF2 single point (133 atoms): 112 s on 16 vCPUs (AMD EPYC)."]}